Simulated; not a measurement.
{"formula": "C2H9FeNO7P2", "space_group": "P-1", "property": "band gap", "method": {"name": "HSE06, without phonons or spin–orbit coupling", "program": "dft", "known_error": "In our tests on 44 magnetic insulators of 3d metals, HSE06 missed the measured gap, mostly an edge of absorption, by 0.7 eV on average, and was usually too wide."}, "notes": ["Whether the gap is direct is judged in the zone of the magnetic cell, which is twice as large as the crystal's primitive cell and folds its bands.", "Excitations within a partly filled d shell can absorb light far below this gap.", "The remaining notes are on the crystal's structure and ground state.", "r²SCAN+U+rVV10 can choose the wrong magnetic order, or give one to a crystal that really has none."], "structure": {"cell": {"a": 5.504, "b": 7.668, "c": 9.876, "alpha": 71.61, "beta": 82.67, "gamma": 87.3}, "sites": [["N", "2i", 0.2052, 0.146, 0.3655], ["H", "2i", 0.0507, 0.1825, 0.3133], ["H", "2i", 0.125, 0.7977, 0.0589], ["H", "2i", 0.1587, 0.1246, 0.474], ["H", "2i", 0.2331, 0.8425, 0.8409], ["H", "2i", 0.2087, 0.3882, 0.0339], ["H", "2i", 0.2677, 0.1506, 0.0564], ["H", "2i", 0.2915, 0.0331, 0.3446], ["H", "2i", 0.3186, 0.2595, 0.3327], ["H", "2i", 0.4936, 0.3167, 0.9629], ["Fe", "2i", 0.1777, 0.6372, 0.3633], ["C", "2i", 0.1933, 0.3163, 0.843], ["C", "2i", 0.2973, 0.2903, 0.9833], ["P", "2i", 0.2763, 0.544, 0.7122], ["P", "2i", 0.2821, 0.14, 0.7552], ["O", "2i", 0.073, 0.6864, 0.137], ["O", "2i", 0.0978, 0.1586, 0.6487], ["O", "2i", 0.1245, 0.5573, 0.5893], ["O", "2i", 0.2023, 0.6928, 0.7804], ["O", "2i", 0.2357, 0.9514, 0.8805], ["O", "2i", 0.4481, 0.4618, 0.3303], ["O", "2i", 0.4519, 0.8464, 0.3072]], "relaxed_in": "r²SCAN+U+rVV10 (U = 2.5 eV on Fe)", "starting_structure": "a measured one from the Crystallography Open Database"}, "values": {"band_gap_eV": 4.22, "gap_type": "direct", "least_direct_gap_eV": 4.22, "sizes_of_the_largest_moments_within_atomic_spheres_μB": {"Fe": 3.45}}, "ground_state": {"method": "r²SCAN+U+rVV10", "program": "dft", "energy_above_hull_meV_per_atom": 90, "band_gap_eV": 3.55, "magnetic_order": "antiferromagnetic"}, "run_times": {"this_property": ["HSE06 single point with band energies (88 atoms, 8 k-points, bands at 4 k-points, spin-polarised): 1.9 min on 32 vCPUs (AMD EPYC)."]}}